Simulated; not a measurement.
{"formula": "OsC3O3Cl2", "space_group": "C2/m", "property": "refractive index and optical absorption", "method": {"name": "r²SCAN+rVV10 by independent particles, moved to HSE06's gap, without excitons, local fields, phonons or spin–orbit coupling", "program": "dft", "known_error": "In our tests on three crystals of molecules or rare-gas atoms the refractive index was 6 to 9% too high, partly because their relaxed cells are denser than the measured ones."}, "notes": ["If p, d or f levels of Os form a band edge, spin–orbit coupling mixes them, which can brighten a weak or forbidden transition, though not one that parity forbids, and can shrink the spread between polarisations.", "If this gap lies between the filled and the empty d levels of Os, excitations within that shell can absorb light far below it.", "The onsets rest on HSE06's gap, which is too narrow in such crystals, and leave out excitons, which lower a real edge and so take back much of that error, or reverse it. In our two tests, that gap lay 0.3 and 0.4 eV above the measured edge of absorption.", "Coordinates of k are in the reciprocal axes of the conventional cell.", "The remaining notes are on the crystal's structure and ground state.", "In a crystal of molecules, the gap in r²SCAN+rVV10 was typically 35 to 45% narrower than by G₀W₀ in our tests."], "caution": "Some of these results are doubtful; see the notes after them.", "structure": {"cell": {"a": 10.194, "b": 7.151, "c": 9.109, "beta": 105.38}, "sites": [["Os", "4i", 0.062, 0, 0.2088], ["C", "4i", 0.2472, 0, 0.2019], ["C", "8j", 0.0963, 0.1894, 0.3571], ["O", "4i", 0.3598, 0, 0.2061], ["O", "8j", 0.1144, 0.3059, 0.4455], ["Cl", "4g", 0, 0.2287, 0], ["Cl", "4i", 0.1749, 0, 0.7886]], "relaxed_in": "r²SCAN+rVV10", "starting_structure": "a guess, made by putting other elements into another crystal's structure, and relaxing or resizing it with learned potentials"}, "values": {"refractive_index_at_long_wavelengths": 1.91, "electronic_permittivity": 3.65, "refractive_index_at_589_nm": 1.96, "refractive_index_at_589_nm_by_polarisation": {"at 39° from c": 1.92, "along b": 1.94, "at 24° from a": 2.02}, "birefringence_at_long_wavelengths": 0.083, "birefringence_at_589_nm": 0.105, "abbe_number": 25, "onset_of_direct_absorption_at_1_per_μm_eV": 4.21, "onset_above_band_gap_eV": 0.18, "onset_of_direct_absorption_at_10_per_μm_eV": 4.3, "direct_absorption_at_589_nm_per_μm": 0, "efficiency_of_an_ideal_solar_cell_0.5_μm_thick_by_direct_absorption_percent": 0.0}, "ground_state": {"method": "r²SCAN+rVV10", "program": "dft", "energy_above_hull_meV_per_atom": 29, "magnetic_order": "none"}, "notes_on_the_results": {"notes": ["Every transition is moved up by 0.91 eV, which makes the least direct gap 4.03 eV, as in HSE06. That is also its band gap.", "The transition across r²SCAN+rVV10's least direct gap, at the zone-boundary point k = (0, 0, 0.5), is forbidden or nearly so: its Kane energy 2|p|²/m is under 0.01 eV. The first transition at that point whose mean Kane energy is 1 eV or more lies 2.16 eV higher.", "Some polarisation reaches 1 per μm at 4.12 eV, and at 4.33 eV all of them do, a spread of 0.21 eV. The first polarisation lies at 15° from a and the last at 35° from c, 86° apart.", "Up to 11 eV, the mean ε₂, smoothed by 0.1 eV, has 6 peaks, of which the lowest in energy and the most prominent are 1.0 at 4.4 eV, 5.9 at 7.0 eV, 6.3 at 7.8 eV and 5.1 at 8.8 eV.", "Spin–orbit coupling, which is left out, narrows the least direct gap by 0.08 eV, and may move the onsets by as much."]}, "run_times": {"this_property": ["HSE06 single point with band energies (18 atoms, 18 k-points, bands at 4 k-points): 15 s on 16 vCPUs (Intel Xeon).", "r²SCAN+rVV10 single point with independent-particle optics (18 atoms, 48 k-points, 134 bands, k·p interpolation between the k-points): 35 s on 4 vCPUs (AMD EPYC).", "r²SCAN+rVV10 single point with independent-particle optics (18 atoms, 48 k-points, 1 k-point for the optics, 42 empty bands): 44 s on 4 vCPUs (Intel Xeon).", "Together these used 9.3 vCPU-minutes."]}}